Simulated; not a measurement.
{"formula": "AlO(OH)", "space_group": "Cmc2_1", "property": "electronic permittivity and Born charges", "method": {"name": "HSE06 perturbation theory, with the ions held, on the structure from r²SCAN+rVV10", "program": "dft", "known_error": "In our tests of HSE06 on 19 crystals without moments, the electronic permittivity was typically 2% from the measured one, and at worst 35% too low, but no tested crystal was molecular or hydrogen-bonded."}, "notes": ["The indices and the reflectance, at normal incidence, hold well below the gap and above the vibrations, and the polarisability is by Clausius and Mossotti's relation. A single permittivity is a mean over directions, and the single index and the reflectance follow from the mean electronic permittivity. The principal indices are listed lowest first, and the birefringence is their spread.", "Tensors have x along a and y in the plane of a and b, and a Born tensor is that of the atom at its site's listed position, with a row for each direction of the field. An element's sites are numbered in the structure's order.", "The structure's stability wasn't tested in HSE06.", "The remaining notes are on the crystal's structure and ground state.", "A real form can lie above another if it is made at high pressure or temperature. DFT can also misrank two forms, as r²SCAN puts rutile above anatase, and hcp Co above bcc.", "The gap in r²SCAN+rVV10 is typically 20 to 30% too narrow, by our tests."], "structure": {"cell": {"a": 2.86, "b": 11.986, "c": 3.696}, "sites": [["Al", "4a", 0, 0.1811, 0], ["O", "4a", 0, 0.2089, 0.5005], ["O", "4a", 0, 0.4214, 0.496], ["H", "4a", 0, 0.479, 0.6886]], "relaxed_in": "r²SCAN+rVV10", "starting_structure": "a measured one from the Crystallography Open Database"}, "values": {"electronic_permittivity": 2.71, "refractive_index": 1.65, "principal_refractive_indices": [1.634, 1.646, 1.658], "birefringence": 0.025, "reflectance_below_the_gap": 0.06, "electronic_polarisability_Å3_per_formula_unit": 2.74, "electronic_permittivity_tensor": [[2.67, 0, 0], [0, 2.71, 0], [0, 0, 2.75]], "born_charges_e": [{"site": "Al", "mean": 2.87, "tensor": [[3.05, 0, 0], [0, 2.64, -0.01], [0, -0.03, 2.93]]}, {"site": "O1", "mean": -1.91, "tensor": [[-1.89, 0, 0], [0, -1.56, -0.03], [0, 0, -2.28]]}, {"site": "O2", "mean": -1.68, "tensor": [[-1.47, 0, 0], [0, -2.08, -0.03], [0, -0.03, -1.49]]}, {"site": "H", "mean": 0.72, "tensor": [[0.32, 0, 0], [0, 1.0, 0.55], [0, 0.5, 0.84]]}]}, "measured": ["Measured: refractive index 1.661 (at 589 nm, greatest principal value, optical mineralogy).", "Measured on AlO(OH) (diaspore, Pnma): size of the birefringence 0.048 (single crystal, at 589 nm)."], "ground_state": {"method": "r²SCAN+rVV10", "program": "dft", "energy_above_hull_meV_per_atom": 14, "magnetic_order": "none"}, "notes_on_the_results": {"notes": ["Light that passes straight through the layers has indices of 1.634 and 1.658, which differ by 0.025.", "The remaining notes are on the crystal's structure and ground state.", "The crystal lies 14 meV per atom above another structure of this formula, a measured one (COD 9005758) in space group Pnma."]}, "run_times": {"this_property": ["HSE06 single point (8 atoms, 36 k-points): 5 s on 16 vCPUs (AMD EPYC).", "HSE06 DFPT permittivity and Born charges with their ground state (8 atoms, 36 k-points, further k-points of its own for the field's response): 10 s on 16 vCPUs (AMD EPYC).", "Together these used 4.0 vCPU-minutes."]}}